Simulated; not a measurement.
{"title": "HCl breaking the Si–O back bond of (*NH)(*O)SiF₂, on amorphous Si₂N₂O with 1.7 NH₂, 3.4 OH and 3.4 NH per nm² (after 1 HF), at site 1", "sort": "cleavage of a back bond", "process": "chemical etching, by neutral molecules or atoms in a vacuum, with no ions, light or solvent", "equation": "(*NH)(*O)SiF₂ + HCl(g) → (*NH)SiClF₂ + *OH", "notation": "A star marks an atom that is bound to the rest of the solid, a dot a dangling bond, and (g) one molecule or atom in the gas.", "surface": "amorphous Si₂N₂O with 1.7 NH₂, 3.4 OH and 3.4 NH per nm². On the reacting Si atom, F took the place of OH. The surface had already been through (*NH)₂(*O)SiF + HF(g) → (*NH)(*O)SiF₂ + *NH₂. Each earlier step gave the lowest such product that a search found, whatever its barrier. The values are those of this slab's site 1 alone, and a glass's other sites can differ widely, even with the same formula.", "molecules": ["HCl, hydrogen chloride"], "series": [{"series": "A molecule breaks one of a surface atom's bonds (the proton's relay: none; the surface: amorphous Si₂N₂O with 1.7 NH₂, 3.4 OH and 3.4 NH per nm²; the site: 1; the bond: to *O (a back bond); the atom's end groups: F₂; the atom's bonds to the solid: 2; the earlier steps: 1 × HF)", "what_changes": "the etchant", "here": "HCl"}, {"series": "A molecule breaks one of a surface atom's bonds (the etchant: HCl; the proton's relay: none; the surface: amorphous Si₂N₂O with 1.7 NH₂, 3.4 OH and 3.4 NH per nm²; the site: 1; the atom's end groups: F₂; the atom's bonds to the solid: 2; the earlier steps: 1 × HF; the kind of bond: one to the solid)", "what_changes": "the bond", "here": "to *O (a back bond)"}, {"series": "A molecule breaks one of a surface atom's bonds (the etchant: HCl; the proton's relay: none; the atom's end groups: F₂; the atom's bonds to the solid: 2; the earlier steps: 1 × HF; the kind of bond: one to the solid)", "what_changes": "the surface and its site, and where an atom has unlike bonds the one that breaks", "here": "amorphous Si₂N₂O with 1.7 NH₂, 3.4 OH and 3.4 NH per nm²; site 1; (*NH)(*O)SiF₂; bond to *O (a back bond)"}, {"series": "A molecule breaks one of a surface atom's bonds (the etchant: HCl; the proton's relay: none; the surface: amorphous Si₂N₂O with 1.7 NH₂, 3.4 OH and 3.4 NH per nm²; the site: 1; the atom's end groups at first: F; the kind of bond: one to the solid; the earlier steps' gas: HF)", "what_changes": "the number of earlier steps on that atom, and where an atom has unlike bonds the one that breaks", "here": "1, (*NH)(*O)SiF₂, bond to *O (a back bond)"}], "method": {"slab": "The slab was cut from a glass that learned NEP potentials quenched from the melt, and that r²SCAN+rVV10 relaxed to zero stress. Its lower part is held, and the cut bonds there are capped with H. The learned PET-MAD-S 1.6 annealed both the glass and the slab's top, and r²SCAN+rVV10 then chose among several forms. For this record DFT relaxed all but the 43 held atoms of the slab's 116 (Si₃₅N₃₈H₂₄O₁₇F₂), in a periodic cell of 10.92 by 10.79 Å at 90° (1.18 nm²) that is 27.5 Å high. The cell's sides and the held atoms' places were set beforehand, with our DFT code, another plane-wave PAW code.", "dft": "Plane-wave PAW DFT in VASP 6.6.1, with a cutoff of 500 eV, the Γ point alone, Gaussian smearing of 0.01 eV and a dipole correction. Each gas is one molecule in a box, at the same cutoff. The PAW datasets are VASP's Cl_h, F_GW_new, H_GW, N_GW_new, O_GW_new and Si, whose projectors are applied in real space on slabs. Structures were converged on r²SCAN+rVV10's own forces, to 0.03 eV/Å unless a doubt says otherwise, by our optimiser, in which a learned potential only chooses the next point. Each energy is then a single point from a fresh start, with its total moment held at a whole number. Where a closed shell on a slab had orbitals that polarise easily, or a narrow gap, a start with opposed moments was tried too, and a triplet if that won, if the gap was narrow or, in r²SCAN+rVV10, if one atom had filled and empty levels close together. A molecule with a small gap was tried at other total moments. Other methods began from r²SCAN+rVV10's moments, and on a slab kept an open shell's total. The lowest state is given, and that search can miss a lower one. The values in HSE06-D3(BJ), rev-vdW-DF2 and RPBE are such single points on r²SCAN+rVV10's structures, and not those methods' own minima or saddles. RPBE has no dispersion term, so can put a state that dispersion binds, as it does a large adsorbed molecule, far too high. Short launches in RPBE start each run, seed its spins, and print the charges of r²SCAN+rVV10's orbitals, which they then hold still. Their energies and forces, of which VASP can warn, aren't used. HSE06's exact exchange is on VASP's coarser grid (PRECFOCK = Fast), which by an estimate puts about 1% of such cases off by 0.02 to 0.05 eV, or over 10% of a small value.", "search": "Paths were searched with the potential PET-MAD (PET-MAD-S 1.6, learned from r²SCAN without spin), with D3(BJ) added. From 1 choice of reacting atoms it relaxed 179 poses with the bonds half made, tried to climb from 28 of them to saddles, and drove the bonds from 16 other starts, and found 28 paths, repeats included. 3 of the lowest paths were then tried in DFT. The record gives one that runs downhill from the gas if there is one, and otherwise the lowest, preferring those without side reactions. Each saddle has a negative curvature in DFT, and was followed down on both sides. A lower path, or another reaction altogether, may exist. Any barrier between the gas and the path's start wasn't searched for in DFT. Beside those counts, a second search from 40 new starts, with another learned potential, offered DFT one further path. The path that is given came from it. The lowest product was also sought by a second search, from new starts. Adsorbed forms were then sought again, by 228 relaxations on PET-MAD, this time also keeping those in which a proton passes to a base. Some began on the nearby NH₂ groups, which was only tried for hydrogen halides. DFT relaxed 3 of the new forms, which gave the adsorbed complex.", "zero_point_terms": "They are harmonic, from the vibrations of 9 atoms at and around the reacting bonds, with all the others held. DFT's are from central differences of 0.03 Å, which soften the turning of an X–H, so that a free H₂'s or HF's reads up to about 200i cm⁻¹. "}, "known_errors": ["Where 17 saddles from the same search were set against experiments, mostly for small molecules on silicon and metals, r²SCAN+rVV10's energy from the gas was off by 0.38 eV on average (70% of their mean size), and too low in 16. Against seven measured activation energies of eliminations from silanes, halodisilanes and germanes in the gas, r²SCAN+rVV10 with zero-point terms was off by 0.18 eV on average (8%), and missed our mark on the changes between like reactions (0.28 eV off, or about 100% of their mean size). On those molecules ωB97M-V (7%) and CCSD(T) (5%) met our marks. The highest step of one atom's removal didn't predict the measured activation energies of eight whole etches of Si and SiO₂, and missed our mark. Three of those, all by halogens or their atoms, had a stage for which no path to a stable product was found, and the other five were off by 0.8 eV on average (about 80%). These checks, and any counts of repeated searches, are from calculations in our DFT code, another code. The quickest 26 of 28 steps that were searched afresh in both codes had the same sort of outcome, though in one a search found only a part of the path. Their r²SCAN+rVV10 barriers and other energies differed by a mean 0.018 eV (under 2%), and by at most 0.05 eV but for two reaction energies (0.13 and 0.28 eV), whose searches probably found different products. The other 2 weren't compared.", "In a random 44 steps with a whole barrier, a harder search from another seed moved that by a mean 0.04 eV (3%), and lowered no highest saddle by over 0.05 eV, but in two it found only a barrier 0.3 or 0.5 eV (5 or 48%) higher. Of eight with a partial or stray path, it lowered one by 1.05 eV (75% of those barriers' mean). Of 11 with no barrier, it gave a saddle in one. ", "Energies are electronic ones, extrapolated to no smearing, with no zero-point, thermal or entropy terms and no spin–orbit coupling. They hold for this slab and coverage, and the slab's size wasn't varied for this case.", "A lower adsorbed form may still lie nearby. ", "A surface that earlier steps prepared may not be in its lowest form. "], "doubts": ["This is one patch of 1.2 nm² of one glass, whose sites differ from each other and from other patches'. Its top has tetrahedra that share an edge, which may be unusually reactive.", "Some of these results are doubtful; see the notes after them."], "reacting_bonds": {"mechanism_searched": "The reacting Si atom gains Cl, and the O atom from which it parts gains H.", "site_and_mechanism": "directly", "bonds_to_form": ["Si82–Cl117", "O69–H118"], "bonds_to_break": ["Cl117–H118", "Si82–O69"]}, "outcome": "Two saddles were found on the path. ", "values": [{"quantity": "barrier, for a later part of the step", "definition": "The energy of saddle 1 less that of the adsorbed complex. It's the path's largest rise from a minimum to a later saddle. The path itself starts 1.80 eV above the latter, and no barrier between those two was calculated.", "eV": {"r²SCAN+rVV10": 1.97, "HSE06-D3(BJ)": 2.01, "rev-vdW-DF2": 1.79, "RPBE": 2.16}, "agreement": "The slab's 3 methods with dispersion span 0.22 eV, or 11% of r²SCAN+rVV10's value.", "zero_point_term_to_add_eV": {"r²SCAN+rVV10": -0.14}}, {"quantity": "saddle's energy from the gas, for a later part of the step", "definition": "The energy of saddle 1 less that of the reactants apart. It's negative where the saddle lies below the gas's level.", "eV": {"r²SCAN+rVV10": 1.02, "HSE06-D3(BJ)": 1.07, "rev-vdW-DF2": 0.91, "RPBE": 1.74}, "agreement": "The slab's 3 methods with dispersion agree on the sign, and span 0.16 eV, or 16% of r²SCAN+rVV10's value. RPBE, without dispersion, has the same sign as r²SCAN+rVV10.", "zero_point_term_to_add_eV": {"r²SCAN+rVV10": 0.0}}, {"quantity": "reverse barrier, for a part of the step", "definition": "The energy of saddle 1 less that of the path's end. It's the largest such rise on the way back from the path's end.", "eV": {"r²SCAN+rVV10": 0.91, "HSE06-D3(BJ)": 1.0, "rev-vdW-DF2": 0.86, "RPBE": 1.4}, "agreement": "The slab's 3 methods with dispersion span 0.14 eV, or 15% of r²SCAN+rVV10's value.", "zero_point_term_to_add_eV": {"r²SCAN+rVV10": -0.13}}, {"quantity": "adsorption energy", "definition": "The energy of the adsorbed complex less that of the reactants apart. It's negative where the gas binds, and includes a proton's move to a base. Only places near the reacting sites were searched.", "eV": {"r²SCAN+rVV10": -0.95, "HSE06-D3(BJ)": -0.94, "rev-vdW-DF2": -0.89, "RPBE": -0.41}, "agreement": "The slab's 3 methods with dispersion agree on the sign, and span 0.06 eV, or 6% of r²SCAN+rVV10's value. RPBE, without dispersion, has the same sign as r²SCAN+rVV10.", "zero_point_term_to_add_eV": {"r²SCAN+rVV10": 0.13}}, {"quantity": "reaction energy", "definition": "The energy of the path's end less that of the reactants apart. It's negative where the step releases energy. The product is the minimum in which this path ends, and may not be the lowest.", "eV": {"r²SCAN+rVV10": 0.11, "HSE06-D3(BJ)": 0.07, "rev-vdW-DF2": 0.05, "RPBE": 0.34}, "agreement": "The slab's 3 methods with dispersion agree on the sign, and span 0.06 eV, or 55% of r²SCAN+rVV10's value. RPBE, without dispersion, has the same sign as r²SCAN+rVV10.", "zero_point_term_to_add_eV": {"r²SCAN+rVV10": 0.13}}, {"quantity": "reaction energy to the lowest product found", "definition": "The same equation's energy, to the lowest product of a separate search over sites and conformers, which a learned potential proposed and DFT relaxed. No path to that product was calculated. This case's series take this value. Its route or site: directly. In it O69 is bonded to H118 and Si64; Si82 is bonded to F114, F115, N85 and Cl117; Cl117 is bonded to Si82; H118 is bonded to O69.", "eV": {"r²SCAN+rVV10": -0.23, "HSE06-D3(BJ)": -0.26, "rev-vdW-DF2": -0.28, "RPBE": -0.29}, "agreement": "The slab's 3 methods with dispersion agree on the sign, and span 0.05 eV, or 22% of r²SCAN+rVV10's value. RPBE, without dispersion, has the same sign as r²SCAN+rVV10."}], "notes": ["In the adsorbed complex a proton is already shared or has passed to a base, and no other bond has changed. That is the lowest state found before the highest saddle."], "states": {"about": "All of these are r²SCAN+rVV10's, unless a key names another method. An atom's number is its place in the cell, and a bonded neighbour is any atom within about 1.3 times the sum of the covalent radii, which at a saddle can be a mere contact. Energies count from the surface before the step, with any arriving gas far away. An imaginary wavenumber is from DFT's curvature along a direction that the optimiser's model gave, so its size is roughly a lower limit. Stiff vibrations are the harmonic ones above 1300 cm⁻¹, of the atoms around the reacting bonds alone. A slab's gap and edges are those of the whole thin slab at its k-points, surface states and underside included, so they aren't the material's own. Where a molecule has no bound empty level, its LUMO is a state of its box. The dipole is the whole cell's, and is positive where its positive end is on top. Bader's charges are from VASP's smooth valence density, in basins that critic2 found, and in tests lay up to 0.23 e from those of our DFT code (about 6% of Si's, and 10% of H's). ", "in_order": [{"state": "the surface before the step", "is": "a minimum", "lengths_Å": {"Si82–O69": 1.62}, "stiff_vibrations_per_cm": [3520], "bonded_neighbours_Å": {"O69": "Si82 1.62, Si64 1.62", "Si82": "F115 1.58, F114 1.60, O69 1.62, N85 1.68"}, "bader_charges_e": {"O69": -1.63, "Si82": 3.23}, "gap_eV": {"r²SCAN+rVV10": 4.4, "HSE06-D3(BJ)": 5.13}, "band_edges_from_the_vacuum_eV": {"r²SCAN+rVV10": {"highest_filled": -5.51, "lowest_empty": -1.11}, "HSE06-D3(BJ)": {"highest_filled": -6.18, "lowest_empty": -1.05}}, "dipole_e_Å": -0.05, "angles_deg": {"Si82–O69–Si64": 124}}, {"state": "the arriving gas", "is": "a molecule of HCl", "lengths_Å": {"Cl117–H118": 1.28}, "stiff_vibrations_per_cm": [2979], "bonded_neighbours_Å": {"Cl117": "H118 1.28", "H118": "Cl117 1.28"}, "bader_charges_e": {"Cl117": -0.3, "H118": 0.3}, "homo_lumo_gap_eV": {"r²SCAN+rVV10": 7.79, "HSE06-D3(BJ)": 8.3}}, {"state": "the adsorbed complex", "is": "a minimum off the path, the lowest that was found before the step's heavy atoms react, which may lie at another site", "energy_eV": -0.95, "lengths_Å": {"Cl117–H118": 1.85, "H118–N106": 1.09, "Cl117–H110": 2.01}, "stiff_vibrations_per_cm": [2208, 3506], "bonded_neighbours_Å": {"N106": "H107 1.03, H108 1.03, H118 1.09, Si76 1.80", "H110": "O109 0.99", "Cl117": "none", "H118": "N106 1.09"}, "bader_charges_e": {"N106": -1.58, "H110": 0.67, "Cl117": -0.75, "H118": 0.54, "sum over the atoms from the gas": -0.21}, "gap_eV": {"r²SCAN+rVV10": 4.48, "HSE06-D3(BJ)": 5.27}, "dipole_e_Å": -0.56, "other_bonds_since_the_reactants": "N106–H118 formed"}, {"state": "the path's start", "is": "a minimum", "energy_eV": 0.85, "lengths_Å": {"Si82–Cl117": 3.27, "O69–H118": 2.62, "Cl117–H118": 1.29, "Si82–O69": 1.78}, "other_bonds_since_the_reactants": "N81–Si82 formed"}, {"state": "saddle 1", "is": "a saddle", "energy_eV": 1.02, "lengths_Å": {"Si82–Cl117": 2.97, "O69–H118": 1.36, "Cl117–H118": 1.48, "Si82–O69": 1.97}, "angles_deg": {"H118–Cl117–Si82": 48, "O69–Si82–Cl117": 66, "Cl117–H118–O69": 162, "Si82–O69–H118": 84}, "imaginary_wavenumber_per_cm": 510, "stiff_vibrations_per_cm": [3489], "bonded_neighbours_Å": {"O69": "Si64 1.65, Si82 1.97", "Si82": "F115 1.62, F114 1.63, N85 1.73, N81 1.86, O69 1.97", "Cl117": "H118 1.48", "H118": "Cl117 1.48"}, "bader_charges_e": {"O69": -1.52, "Si82": 3.19, "Cl117": -0.58, "H118": 0.48, "sum over the atoms from the gas": -0.1}, "gap_eV": {"r²SCAN+rVV10": 4.45, "HSE06-D3(BJ)": 5.25}, "dipole_e_Å": -0.52, "other_bonds_since_the_reactants": "N81–Si82 formed"}, {"state": "intermediate 1", "is": "a minimum", "energy_eV": 0.2, "lengths_Å": {"Si82–Cl117": 3.67, "O69–H118": 0.99, "Cl117–H118": 2.15, "Si82–O69": 3.26}, "other_bonds_since_the_reactants": "N81–Si82 formed"}, {"state": "saddle 2", "is": "a saddle", "energy_eV": 0.43, "lengths_Å": {"Si82–Cl117": 2.73, "O69–H118": 0.98, "Cl117–H118": 2.23, "Si82–O69": 2.97}, "angles_deg": {"H118–Cl117–Si82": 63, "O69–Si82–Cl117": 68, "Cl117–H118–O69": 161, "Si82–O69–H118": 61}, "stiff_vibrations_per_cm": [3385, 3482], "bonded_neighbours_Å": {"O69": "H118 0.98, Si64 1.61", "Si82": "F114 1.58, F115 1.59, N85 1.68, N81 1.88", "Cl117": "none", "H118": "O69 0.98"}, "bader_charges_e": {"O69": -1.5, "Si82": 3.17, "Cl117": -0.77, "H118": 0.67, "sum over the atoms from the gas": -0.1}, "gap_eV": {"r²SCAN+rVV10": 4.47, "HSE06-D3(BJ)": 5.27}, "dipole_e_Å": -0.61, "other_bonds_since_the_reactants": "N81–Si82 formed"}, {"state": "the path's end", "is": "a minimum", "energy_eV": 0.11, "lengths_Å": {"Si82–Cl117": 2.17, "O69–H118": 0.99, "Cl117–H118": 3.5, "Si82–O69": 3.37}, "stiff_vibrations_per_cm": [3244, 3449], "bonded_neighbours_Å": {"O69": "H118 0.99, Si64 1.60", "Si82": "F114 1.60, F115 1.60, N85 1.74, N81 2.05, Cl117 2.17", "Cl117": "Si82 2.17", "H118": "O69 0.99"}, "bader_charges_e": {"O69": -1.52, "Si82": 3.16, "Cl117": -0.78, "H118": 0.68, "sum over the atoms from the gas": -0.1}, "gap_eV": {"r²SCAN+rVV10": 4.47, "HSE06-D3(BJ)": 5.29}, "dipole_e_Å": -0.61, "other_bonds_since_the_reactants": "N81–Si82 formed"}]}, "structures": {"about": "Positions in Å of the reacting groups and the atoms that hold them, with the vacuum along +z. The minima and saddles are r²SCAN+rVV10's. The slab is periodic in its plane, so two bonded atoms may be printed a cell apart.", "the path's start": "Si64 3.69 3.39 13.67; O69 3.08 4.74 14.32; N81 0.40 4.58 15.23; Si82 2.15 4.89 15.82; N85 2.38 6.62 15.76; F114 1.67 5.06 17.41; F115 2.51 3.34 16.20; Cl117 5.06 5.42 17.22; H118 5.04 5.41 15.93", "saddle 1": "Si64 3.73 3.37 13.69; O69 3.24 4.77 14.41; N81 0.35 4.58 15.24; Si82 2.03 4.90 15.97; N85 2.27 6.61 15.81; F114 1.54 5.04 17.52; F115 2.41 3.35 16.22; Cl117 4.91 5.24 16.62; H118 4.20 5.06 15.33", "saddle 2": "Si64 3.76 3.40 13.59; O69 3.46 4.94 13.96; N81 0.13 4.66 15.40; Si82 1.71 5.01 16.36; N85 2.09 6.56 15.84; F114 1.16 4.99 17.84; F115 2.23 3.54 16.09; Cl117 4.36 5.22 17.00; H118 3.85 5.20 14.83", "the path's end": "Si64 3.72 3.44 13.59; O69 3.44 5.00 13.78; N81 0.13 4.67 15.38; Si82 1.68 5.04 16.65; N85 2.22 6.42 15.74; F114 0.55 5.16 17.77; F115 2.12 3.55 16.25; Cl117 3.33 5.21 18.05; H118 3.05 5.43 14.57"}, "notes_on_the_results": {"doubts": ["The path's start lies 1.80 eV above the adsorbed complex. No path up to it was converged, so a higher saddle may lie there.", "By the path's start Si82 and F114 have already moved by over 1 Å, with N81–Si82 formed. No saddle was located for that, and one may lie higher."]}, "run_times": ["r²SCAN+rVV10 relaxation in VASP, with the learned potential PET-MAD choosing the steps (114 atoms): 455 s on 16 vCPUs (AMD EPYC).", "r²SCAN+rVV10 single point in VASP, after a rough start in RPBE, 21 runs (114 to 118 atoms): 167 to 647 s each on 32 vCPUs (AMD EPYC, Intel Xeon).", "search for the lowest product with the learned potential PET-MAD and D3(BJ), 2 runs (116 to 118 atoms): 519 to 592 s each on 16 vCPUs (AMD EPYC).", "r²SCAN+rVV10 relaxation in VASP, with the learned potential PET-MAD choosing the steps, 18 runs (114 to 118 atoms): 212 to 1,764 s each on 32 vCPUs (AMD EPYC, Intel Xeon).", "r²SCAN+rVV10 relaxation of a molecule in VASP, with the learned potential PET-MAD choosing the steps, 2 runs (2 atoms): 57 to 112 s each on 8 vCPUs (AMD EPYC).", "r²SCAN+rVV10 single point of a molecule in VASP, after a rough start in RPBE, 2 runs (2 atoms): 91 to 94 s each on 8 vCPUs (AMD EPYC).", "relaxations with the learned potential PET-MAD and D3(BJ) (116 atoms): 571 s on 8 vCPUs (AMD EPYC).", "search for the step's paths with the learned potential PET-MAD and D3(BJ) (118 atoms): 2,814 s on 16 vCPUs (Intel Xeon).", "starts for a second search with the learned potential PET-MAD and D3(BJ) (118 atoms): 812 s on 8 vCPUs (AMD EPYC).", "searches for saddles and their ends with a learned potential, and not DFT (118 atoms): 229 s on one shared H100.", "single points on a second search's paths with the learned potential PET-MAD and D3(BJ) (118 atoms): 55 s on 4 vCPUs (AMD EPYC).", "r²SCAN+rVV10 search for saddles and their ends in VASP, with the learned potential PET-MAD choosing the steps (118 atoms): 5,591 s on 32 vCPUs (AMD EPYC).", "first guesses at the step's saddles with the learned potential PET-MAD and D3(BJ) (118 atoms): 773 s on 16 vCPUs (AMD EPYC).", "relaxations with a learned potential, and not DFT (118 atoms): 68 s on one shared H100.", "checks of the proposed structures with the learned potential PET-MAD and D3(BJ) (118 atoms): 28 s on 8 vCPUs (Intel Xeon).", "rev-vdW-DF2 single point in VASP, after a rough start in RPBE, 7 runs (116 to 118 atoms): 151 to 204 s each on 16 vCPUs (AMD EPYC, Intel Xeon).", "RPBE single point in VASP, after a rough start in RPBE, 7 runs (116 to 118 atoms): 125 to 166 s each on 16 vCPUs (AMD EPYC, Intel Xeon).", "HSE06-D3(BJ) single point in VASP, after a rough start in RPBE, 7 runs (116 to 118 atoms): 264 to 460 s each on 32 vCPUs (AMD EPYC, Intel Xeon).", "rev-vdW-DF2 single point of a molecule in VASP, after a rough start in RPBE (2 atoms): 48 s on 8 vCPUs (AMD EPYC).", "RPBE single point of a molecule in VASP, after a rough start in RPBE (2 atoms): 26 s on 8 vCPUs (AMD EPYC).", "HSE06-D3(BJ) single point of a molecule in VASP, after a rough start in RPBE (2 atoms): 37 s on 8 vCPUs (AMD EPYC).", "r²SCAN+rVV10 force constants by finite differences in VASP, 6 runs (116 to 118 atoms): 2,781 to 5,128 s each on 32 vCPUs (AMD EPYC).", "r²SCAN+rVV10 force constants by finite differences in VASP (2 atoms): 359 s on 8 vCPUs (AMD EPYC).", "search for adsorbed complexes with the learned potential PET-MAD and D3(BJ), 2 runs (118 atoms): 565 to 826 s each on 16 vCPUs (AMD EPYC, Intel Xeon)."]}